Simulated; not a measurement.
{"series": "surface segregation, as the face changes (dopant: Sb; its sublattice: anion sites; crystal: AlN; cover: none)", "what_changes": "the face", "about": "These values are gathered from the members' own records, and the series may have further members that aren't given here. A pair of members is compared in the methods that have both. The methods disagree on it if two put it in opposite orders, each by more than any stated margin, and it's otherwise too close to tell if one is within that margin. Signs are counted likewise. A percentage is null where the mean size is within the margin. Agreement between methods doesn't show that they're right.", "quantities": [{"quantity": "the segregation energy from a deep layer to the lowest site in the outermost layer of the atoms that it replaces, with any cover left in place, in eV", "methods_and_checks": ["Plane-wave PAW DFT on slabs in the DFT code, with no zero-point terms. The structures were relaxed with r²SCAN+rVV10, and any other method is a single point on those. This sort of step missed our check against measurements. Against 6 measured segregation enthalpies on Si(001) and Ge(001), r²SCAN+rVV10 was off by 0.29 eV on average (53% of their mean size), and too low in 4. On the same structures the error was 0.30 eV (53%) in HSE06-D3(BJ), 0.26 eV (47%) in rev-vdW-DF2, 0.28 eV (51%) in RPBE. Of 9 differences over 0.3 eV between those cases, r²SCAN+rVV10 had the right sign in 8, and was off by 0.39 eV (72%) on average. The references are all one laboratory's, from growth that may not have reached equilibrium, and no compound was checked. RPBE has no dispersion term, so can put a state that dispersion binds, as it does a large adsorbed molecule, far too high. The methods' agreement is therefore also counted without it. "], "members": [{"member": "(000-1)-2×2 with metal adatoms", "note": "Its own record lists a doubt.", "r²SCAN+rVV10": -6.19, "HSE06-D3(BJ)": -5.82, "rev-vdW-DF2": -5.84, "RPBE": -6.03}, {"member": "(10-10)", "note": "Its own record lists a doubt.", "r²SCAN+rVV10": -6.98, "HSE06-D3(BJ)": -6.52, "rev-vdW-DF2": -6.7, "RPBE": -6.89, "ωB97M-V": -6.78}], "agreement": {"margin": 0.03, "all methods but RPBE": {"on_each_member's_sign": {"agree": 2, "disagree": 0}, "on_each_pair's_order": {"agree": 1, "disagree": 0}}, "all methods": {"on_each_member's_sign": {"agree": 2, "disagree": 0}, "on_each_pair's_order": {"agree": 1, "disagree": 0}}, "HSE06-D3(BJ) against r²SCAN+rVV10": {"on_each_member's_sign": {"agree": 2, "disagree": 0}, "on_each_pair's_order": {"agree": 1, "disagree": 0}, "mean_difference": 0.415, "mean_absolute_difference_as_percent_of_the_mean_size": 6.3, "mean_absolute_difference_in_changes_between_members_as_percent_of_their_mean_size": 11.4}, "rev-vdW-DF2 against r²SCAN+rVV10": {"on_each_member's_sign": {"agree": 2, "disagree": 0}, "on_each_pair's_order": {"agree": 1, "disagree": 0}, "mean_difference": 0.315, "mean_absolute_difference_as_percent_of_the_mean_size": 4.8, "mean_absolute_difference_in_changes_between_members_as_percent_of_their_mean_size": 8.9}, "RPBE against r²SCAN+rVV10": {"on_each_member's_sign": {"agree": 2, "disagree": 0}, "on_each_pair's_order": {"agree": 1, "disagree": 0}, "mean_difference": 0.125, "mean_absolute_difference_as_percent_of_the_mean_size": 1.9, "mean_absolute_difference_in_changes_between_members_as_percent_of_their_mean_size": 8.9}}}, {"quantity": "the segregation energy from a deep layer to the lowest site in the second outermost layer of the atoms that it replaces, with any cover left in place, in eV", "methods_and_checks": ["Plane-wave PAW DFT on slabs in the DFT code, with no zero-point terms. The structures were relaxed with r²SCAN+rVV10, and any other method is a single point on those. This sort of step missed our check against measurements. Against 6 measured segregation enthalpies on Si(001) and Ge(001), r²SCAN+rVV10 was off by 0.29 eV on average (53% of their mean size), and too low in 4. On the same structures the error was 0.30 eV (53%) in HSE06-D3(BJ), 0.26 eV (47%) in rev-vdW-DF2, 0.28 eV (51%) in RPBE. Of 9 differences over 0.3 eV between those cases, r²SCAN+rVV10 had the right sign in 8, and was off by 0.39 eV (72%) on average. The references are all one laboratory's, from growth that may not have reached equilibrium, and no compound was checked. RPBE has no dispersion term, so can put a state that dispersion binds, as it does a large adsorbed molecule, far too high. The methods' agreement is therefore also counted without it. "], "members": [{"member": "(000-1)-2×2 with metal adatoms", "note": "Its own record lists a doubt.", "r²SCAN+rVV10": -2.66, "HSE06-D3(BJ)": -2.58, "rev-vdW-DF2": -2.63, "RPBE": -2.69}, {"member": "(10-10)", "note": "Its own record lists a doubt.", "r²SCAN+rVV10": -4.86, "HSE06-D3(BJ)": -4.3, "rev-vdW-DF2": -4.94, "RPBE": -5.36, "ωB97M-V": -4.42}], "agreement": {"margin": 0.03, "all methods but RPBE": {"on_each_member's_sign": {"agree": 2, "disagree": 0}, "on_each_pair's_order": {"agree": 1, "disagree": 0}}, "all methods": {"on_each_member's_sign": {"agree": 2, "disagree": 0}, "on_each_pair's_order": {"agree": 1, "disagree": 0}}, "HSE06-D3(BJ) against r²SCAN+rVV10": {"on_each_member's_sign": {"agree": 2, "disagree": 0}, "on_each_pair's_order": {"agree": 1, "disagree": 0}, "mean_difference": 0.32, "mean_absolute_difference_as_percent_of_the_mean_size": 8.5, "mean_absolute_difference_in_changes_between_members_as_percent_of_their_mean_size": 21.8}, "rev-vdW-DF2 against r²SCAN+rVV10": {"on_each_member's_sign": {"agree": 2, "disagree": 0}, "on_each_pair's_order": {"agree": 1, "disagree": 0}, "mean_difference": -0.025, "mean_absolute_difference_as_percent_of_the_mean_size": 1.5, "mean_absolute_difference_in_changes_between_members_as_percent_of_their_mean_size": 5.0}, "RPBE against r²SCAN+rVV10": {"on_each_member's_sign": {"agree": 2, "disagree": 0}, "on_each_pair's_order": {"agree": 1, "disagree": 0}, "mean_difference": -0.265, "mean_absolute_difference_as_percent_of_the_mean_size": 7.0, "mean_absolute_difference_in_changes_between_members_as_percent_of_their_mean_size": 21.4}}}]}